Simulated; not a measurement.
{"series": "on amorphous SiO₂ with 4.1 OH per nm²: first SiHL₃ binds at O–H and loses L as HL; and in this step H₂O replaces the grafted group's L with OH, releasing HL", "what_changes": "the ligand L", "about": "These values are gathered from the members' own records, and the series may have further members that aren't given here. A pair of members is compared in the methods that have both. The methods disagree on it if two put it in opposite orders, each by more than any stated margin, and it's otherwise too close to tell if one is within that margin. Signs are counted likewise. A percentage is null where the mean size is within the margin. Agreement between methods doesn't show that they're right.", "quantities": [{"quantity": "the barrier from the lowest earlier minimum on the surface to the saddle, in eV", "methods_and_checks": ["Plane-wave PAW DFT on slabs in the DFT code, with no zero-point terms. A learned potential proposed the structures, r²SCAN+rVV10 converged them, and any other method is a single point on those. This sort of step missed our check against measurements. Against 4 measured apparent activation energies, of silanes with silica's OH and of water with Al–CH₃, with zero-point terms added, r²SCAN+rVV10 was off by 0.27 eV on average (31% of their mean size), and too low in 2. On the same structures the error was 0.26 eV (30%) in HSE06-D3(BJ), 0.28 eV (33%) in rev-vdW-DF2, 0.48 eV (56%) in RPBE. Of 5 differences over 0.3 eV between those cases, r²SCAN+rVV10 had the right sign in 3, and was off by 0.45 eV (55%) on average. One reference was measured in supercritical CO₂, and one is our slope through two measured rates. No barrier of a metal precursor, or on a nitride, was checked. As a rough test of energies, one molecule's ligand exchanges in r²SCAN+rVV10 released this share of a whole cycle's measured heat, which includes the film's condensation: 72% for Al₂O₃. RPBE has no dispersion term, so can put a state that dispersion binds, as it does a large adsorbed molecule, far too high. The methods' agreement is therefore also counted without it. A value “on a cluster” is a hybrid's on the slab, corrected to the named method on a cluster that is cut from it, and so isn't independent of that hybrid's."], "members": [{"member": "Cl", "note": "It lies at whichever site of one amorphous patch its own search chose, so a difference from another member can be that of their sites.", "r²SCAN+rVV10": 0.54, "CCSD(T) on a cluster": 0.76, "HSE06-D3(BJ)": 0.6, "rev-vdW-DF2": 0.59, "RPBE": 0.79, "ωB97M-V": 0.68}, {"member": "NMe₂", "note": "Its own record lists a doubt. It lies at whichever site of one amorphous patch its own search chose, so a difference from another member can be that of their sites.", "r²SCAN+rVV10": 0.43, "CCSD(T) on a cluster": 0.51, "HSE06-D3(BJ)": 0.57, "rev-vdW-DF2": 0.46, "RPBE": 0.45, "ωB97M-V": 0.48}], "agreement": {"margin": 0.03, "all methods but CCSD(T) on a cluster and RPBE": {"on_each_member's_sign": {"agree": 2, "disagree": 0}, "on_each_pair's_order": {"agree": 0, "disagree": 0, "too_close_to_tell": 1}}, "all methods": {"on_each_member's_sign": {"agree": 2, "disagree": 0}, "on_each_pair's_order": {"agree": 0, "disagree": 0, "too_close_to_tell": 1}}, "HSE06-D3(BJ) against r²SCAN+rVV10": {"on_each_member's_sign": {"agree": 2, "disagree": 0}, "on_each_pair's_order": {"agree": 0, "disagree": 0, "too_close_to_tell": 1}, "mean_difference": 0.1, "mean_absolute_difference_as_percent_of_the_mean_size": 20.6, "mean_absolute_difference_in_changes_between_members_as_percent_of_their_mean_size": 72.7}, "rev-vdW-DF2 against r²SCAN+rVV10": {"on_each_member's_sign": {"agree": 2, "disagree": 0}, "on_each_pair's_order": {"agree": 1, "disagree": 0}, "mean_difference": 0.04, "mean_absolute_difference_as_percent_of_the_mean_size": 8.2, "mean_absolute_difference_in_changes_between_members_as_percent_of_their_mean_size": 18.2}, "ωB97M-V against r²SCAN+rVV10": {"on_each_member's_sign": {"agree": 2, "disagree": 0}, "on_each_pair's_order": {"agree": 1, "disagree": 0}, "mean_difference": 0.095, "mean_absolute_difference_as_percent_of_the_mean_size": 19.6, "mean_absolute_difference_in_changes_between_members_as_percent_of_their_mean_size": 81.8}, "CCSD(T) on a cluster against r²SCAN+rVV10": {"on_each_member's_sign": {"agree": 2, "disagree": 0}, "on_each_pair's_order": {"agree": 1, "disagree": 0}, "mean_difference": 0.15, "mean_absolute_difference_as_percent_of_the_mean_size": 30.9, "mean_absolute_difference_in_changes_between_members_as_percent_of_their_mean_size": 127.3}, "RPBE against r²SCAN+rVV10": {"on_each_member's_sign": {"agree": 2, "disagree": 0}, "on_each_pair's_order": {"agree": 1, "disagree": 0}, "mean_difference": 0.135, "mean_absolute_difference_as_percent_of_the_mean_size": 27.8, "mean_absolute_difference_in_changes_between_members_as_percent_of_their_mean_size": 209.1}}}, {"quantity": "the largest rise on the whole way from the reactants to the products, any desorption included, in eV", "methods_and_checks": ["Plane-wave PAW DFT on slabs in the DFT code, with no zero-point terms. A learned potential proposed the structures, r²SCAN+rVV10 converged them, and any other method is a single point on those. This sort of step missed our check against measurements. Against 4 measured apparent activation energies, of silanes with silica's OH and of water with Al–CH₃, with zero-point terms added, r²SCAN+rVV10 was off by 0.27 eV on average (31% of their mean size), and too low in 2. On the same structures the error was 0.26 eV (30%) in HSE06-D3(BJ), 0.28 eV (33%) in rev-vdW-DF2, 0.48 eV (56%) in RPBE. Of 5 differences over 0.3 eV between those cases, r²SCAN+rVV10 had the right sign in 3, and was off by 0.45 eV (55%) on average. One reference was measured in supercritical CO₂, and one is our slope through two measured rates. No barrier of a metal precursor, or on a nitride, was checked. As a rough test of energies, one molecule's ligand exchanges in r²SCAN+rVV10 released this share of a whole cycle's measured heat, which includes the film's condensation: 72% for Al₂O₃. RPBE has no dispersion term, so can put a state that dispersion binds, as it does a large adsorbed molecule, far too high. The methods' agreement is therefore also counted without it. A value “on a cluster” is a hybrid's on the slab, corrected to the named method on a cluster that is cut from it, and so isn't independent of that hybrid's."], "members": [{"member": "Cl", "note": "It lies at whichever site of one amorphous patch its own search chose, so a difference from another member can be that of their sites.", "r²SCAN+rVV10": 0.54, "CCSD(T) on a cluster": 0.76, "HSE06-D3(BJ)": 0.6, "rev-vdW-DF2": 0.59, "RPBE": 0.79, "ωB97M-V": 0.68}, {"member": "NMe₂", "note": "Its own record lists a doubt. It lies at whichever site of one amorphous patch its own search chose, so a difference from another member can be that of their sites.", "r²SCAN+rVV10": 0.43, "CCSD(T) on a cluster": 0.51, "HSE06-D3(BJ)": 0.57, "rev-vdW-DF2": 0.46, "RPBE": 0.45, "ωB97M-V": 0.48}], "agreement": {"margin": 0.03, "all methods but CCSD(T) on a cluster and RPBE": {"on_each_member's_sign": {"agree": 2, "disagree": 0}, "on_each_pair's_order": {"agree": 0, "disagree": 0, "too_close_to_tell": 1}}, "all methods": {"on_each_member's_sign": {"agree": 2, "disagree": 0}, "on_each_pair's_order": {"agree": 0, "disagree": 0, "too_close_to_tell": 1}}, "HSE06-D3(BJ) against r²SCAN+rVV10": {"on_each_member's_sign": {"agree": 2, "disagree": 0}, "on_each_pair's_order": {"agree": 0, "disagree": 0, "too_close_to_tell": 1}, "mean_difference": 0.1, "mean_absolute_difference_as_percent_of_the_mean_size": 20.6, "mean_absolute_difference_in_changes_between_members_as_percent_of_their_mean_size": 72.7}, "rev-vdW-DF2 against r²SCAN+rVV10": {"on_each_member's_sign": {"agree": 2, "disagree": 0}, "on_each_pair's_order": {"agree": 1, "disagree": 0}, "mean_difference": 0.04, "mean_absolute_difference_as_percent_of_the_mean_size": 8.2, "mean_absolute_difference_in_changes_between_members_as_percent_of_their_mean_size": 18.2}, "ωB97M-V against r²SCAN+rVV10": {"on_each_member's_sign": {"agree": 2, "disagree": 0}, "on_each_pair's_order": {"agree": 1, "disagree": 0}, "mean_difference": 0.095, "mean_absolute_difference_as_percent_of_the_mean_size": 19.6, "mean_absolute_difference_in_changes_between_members_as_percent_of_their_mean_size": 81.8}, "CCSD(T) on a cluster against r²SCAN+rVV10": {"on_each_member's_sign": {"agree": 2, "disagree": 0}, "on_each_pair's_order": {"agree": 1, "disagree": 0}, "mean_difference": 0.15, "mean_absolute_difference_as_percent_of_the_mean_size": 30.9, "mean_absolute_difference_in_changes_between_members_as_percent_of_their_mean_size": 127.3}, "RPBE against r²SCAN+rVV10": {"on_each_member's_sign": {"agree": 2, "disagree": 0}, "on_each_pair's_order": {"agree": 1, "disagree": 0}, "mean_difference": 0.135, "mean_absolute_difference_as_percent_of_the_mean_size": 27.8, "mean_absolute_difference_in_changes_between_members_as_percent_of_their_mean_size": 209.1}}}, {"quantity": "the saddle's energy from the gas, in eV", "methods_and_checks": ["Plane-wave PAW DFT on slabs in the DFT code, with no zero-point terms. A learned potential proposed the structures, r²SCAN+rVV10 converged them, and any other method is a single point on those. This sort of step missed our check against measurements. Against 4 measured apparent activation energies, of silanes with silica's OH and of water with Al–CH₃, with zero-point terms added, r²SCAN+rVV10 was off by 0.27 eV on average (31% of their mean size), and too low in 2. On the same structures the error was 0.26 eV (30%) in HSE06-D3(BJ), 0.28 eV (33%) in rev-vdW-DF2, 0.48 eV (56%) in RPBE. Of 5 differences over 0.3 eV between those cases, r²SCAN+rVV10 had the right sign in 3, and was off by 0.45 eV (55%) on average. One reference was measured in supercritical CO₂, and one is our slope through two measured rates. No barrier of a metal precursor, or on a nitride, was checked. As a rough test of energies, one molecule's ligand exchanges in r²SCAN+rVV10 released this share of a whole cycle's measured heat, which includes the film's condensation: 72% for Al₂O₃. RPBE has no dispersion term, so can put a state that dispersion binds, as it does a large adsorbed molecule, far too high. The methods' agreement is therefore also counted without it. A value “on a cluster” is a hybrid's on the slab, corrected to the named method on a cluster that is cut from it, and so isn't independent of that hybrid's."], "members": [{"member": "Cl", "note": "It lies at whichever site of one amorphous patch its own search chose, so a difference from another member can be that of their sites.", "r²SCAN+rVV10": -0.02, "CCSD(T) on a cluster": 0.24, "HSE06-D3(BJ)": 0.06, "rev-vdW-DF2": 0.07, "RPBE": 0.64, "ωB97M-V": 0.16}, {"member": "NMe₂", "note": "Its own record lists a doubt. It lies at whichever site of one amorphous patch its own search chose, so a difference from another member can be that of their sites.", "r²SCAN+rVV10": -0.12, "CCSD(T) on a cluster": 0.04, "HSE06-D3(BJ)": 0.06, "rev-vdW-DF2": -0.03, "RPBE": 0.35, "ωB97M-V": 0.01}], "agreement": {"margin": 0.03, "all methods but CCSD(T) on a cluster and RPBE": {"on_each_member's_sign": {"agree": 0, "disagree": 1, "too_close_to_tell": 1}, "on_each_pair's_order": {"agree": 0, "disagree": 0, "too_close_to_tell": 1}}, "all methods": {"on_each_member's_sign": {"agree": 0, "disagree": 1, "too_close_to_tell": 1}, "on_each_pair's_order": {"agree": 0, "disagree": 0, "too_close_to_tell": 1}}, "HSE06-D3(BJ) against r²SCAN+rVV10": {"on_each_member's_sign": {"agree": 0, "disagree": 1, "too_close_to_tell": 1}, "on_each_pair's_order": {"agree": 0, "disagree": 0, "too_close_to_tell": 1}, "mean_difference": 0.13, "mean_absolute_difference_as_percent_of_the_mean_size": 185.7, "mean_absolute_difference_in_changes_between_members_as_percent_of_their_mean_size": 100.0}, "rev-vdW-DF2 against r²SCAN+rVV10": {"on_each_member's_sign": {"agree": 0, "disagree": 0, "too_close_to_tell": 2}, "on_each_pair's_order": {"agree": 1, "disagree": 0}, "mean_difference": 0.09, "mean_absolute_difference_as_percent_of_the_mean_size": 128.6, "mean_absolute_difference_in_changes_between_members_as_percent_of_their_mean_size": 0.0}, "ωB97M-V against r²SCAN+rVV10": {"on_each_member's_sign": {"agree": 0, "disagree": 0, "too_close_to_tell": 2}, "on_each_pair's_order": {"agree": 1, "disagree": 0}, "mean_difference": 0.155, "mean_absolute_difference_as_percent_of_the_mean_size": 221.4, "mean_absolute_difference_in_changes_between_members_as_percent_of_their_mean_size": 50.0}, "CCSD(T) on a cluster against r²SCAN+rVV10": {"on_each_member's_sign": {"agree": 0, "disagree": 1, "too_close_to_tell": 1}, "on_each_pair's_order": {"agree": 1, "disagree": 0}, "mean_difference": 0.21, "mean_absolute_difference_as_percent_of_the_mean_size": 300.0, "mean_absolute_difference_in_changes_between_members_as_percent_of_their_mean_size": 100.0}, "RPBE against r²SCAN+rVV10": {"on_each_member's_sign": {"agree": 0, "disagree": 1, "too_close_to_tell": 1}, "on_each_pair's_order": {"agree": 1, "disagree": 0}, "mean_difference": 0.565, "mean_absolute_difference_as_percent_of_the_mean_size": 807.1, "mean_absolute_difference_in_changes_between_members_as_percent_of_their_mean_size": 190.0}}}, {"quantity": "the adsorption energy, in eV", "methods_and_checks": ["Plane-wave PAW DFT on slabs in the DFT code, with no zero-point terms. A learned potential proposed the structures, r²SCAN+rVV10 converged them, and any other method is a single point on those. This sort of step missed our check against measurements. Against 4 measured apparent activation energies, of silanes with silica's OH and of water with Al–CH₃, with zero-point terms added, r²SCAN+rVV10 was off by 0.27 eV on average (31% of their mean size), and too low in 2. On the same structures the error was 0.26 eV (30%) in HSE06-D3(BJ), 0.28 eV (33%) in rev-vdW-DF2, 0.48 eV (56%) in RPBE. Of 5 differences over 0.3 eV between those cases, r²SCAN+rVV10 had the right sign in 3, and was off by 0.45 eV (55%) on average. One reference was measured in supercritical CO₂, and one is our slope through two measured rates. No barrier of a metal precursor, or on a nitride, was checked. As a rough test of energies, one molecule's ligand exchanges in r²SCAN+rVV10 released this share of a whole cycle's measured heat, which includes the film's condensation: 72% for Al₂O₃. RPBE has no dispersion term, so can put a state that dispersion binds, as it does a large adsorbed molecule, far too high. The methods' agreement is therefore also counted without it. A value “on a cluster” is a hybrid's on the slab, corrected to the named method on a cluster that is cut from it, and so isn't independent of that hybrid's."], "members": [{"member": "Cl", "note": "It lies at whichever site of one amorphous patch its own search chose, so a difference from another member can be that of their sites.", "r²SCAN+rVV10": -0.57, "CCSD(T) on a cluster": -0.52, "HSE06-D3(BJ)": -0.54, "rev-vdW-DF2": -0.52, "RPBE": -0.16, "ωB97M-V": -0.52}, {"member": "NMe₂", "note": "Its own record lists a doubt. It lies at whichever site of one amorphous patch its own search chose, so a difference from another member can be that of their sites.", "r²SCAN+rVV10": -0.55, "CCSD(T) on a cluster": -0.47, "HSE06-D3(BJ)": -0.51, "rev-vdW-DF2": -0.49, "RPBE": -0.1, "ωB97M-V": -0.47}], "agreement": {"margin": 0.03, "all methods but CCSD(T) on a cluster and RPBE": {"on_each_member's_sign": {"agree": 2, "disagree": 0}, "on_each_pair's_order": {"agree": 0, "disagree": 0, "too_close_to_tell": 1}}, "all methods": {"on_each_member's_sign": {"agree": 2, "disagree": 0}, "on_each_pair's_order": {"agree": 0, "disagree": 0, "too_close_to_tell": 1}}, "HSE06-D3(BJ) against r²SCAN+rVV10": {"on_each_member's_sign": {"agree": 2, "disagree": 0}, "on_each_pair's_order": {"agree": 0, "disagree": 0, "too_close_to_tell": 1}, "mean_difference": 0.035, "mean_absolute_difference_as_percent_of_the_mean_size": 6.2, "mean_absolute_difference_in_changes_between_members_as_percent_of_their_mean_size": null}, "rev-vdW-DF2 against r²SCAN+rVV10": {"on_each_member's_sign": {"agree": 2, "disagree": 0}, "on_each_pair's_order": {"agree": 0, "disagree": 0, "too_close_to_tell": 1}, "mean_difference": 0.055, "mean_absolute_difference_as_percent_of_the_mean_size": 9.8, "mean_absolute_difference_in_changes_between_members_as_percent_of_their_mean_size": null}, "ωB97M-V against r²SCAN+rVV10": {"on_each_member's_sign": {"agree": 2, "disagree": 0}, "on_each_pair's_order": {"agree": 0, "disagree": 0, "too_close_to_tell": 1}, "mean_difference": 0.065, "mean_absolute_difference_as_percent_of_the_mean_size": 11.6, "mean_absolute_difference_in_changes_between_members_as_percent_of_their_mean_size": null}, "CCSD(T) on a cluster against r²SCAN+rVV10": {"on_each_member's_sign": {"agree": 2, "disagree": 0}, "on_each_pair's_order": {"agree": 0, "disagree": 0, "too_close_to_tell": 1}, "mean_difference": 0.065, "mean_absolute_difference_as_percent_of_the_mean_size": 11.6, "mean_absolute_difference_in_changes_between_members_as_percent_of_their_mean_size": null}, "RPBE against r²SCAN+rVV10": {"on_each_member's_sign": {"agree": 2, "disagree": 0}, "on_each_pair's_order": {"agree": 0, "disagree": 0, "too_close_to_tell": 1}, "mean_difference": 0.43, "mean_absolute_difference_as_percent_of_the_mean_size": 76.8, "mean_absolute_difference_in_changes_between_members_as_percent_of_their_mean_size": null}}}, {"quantity": "the reaction energy, in eV", "methods_and_checks": ["Plane-wave PAW DFT on slabs in the DFT code, with no zero-point terms. A learned potential proposed the structures, r²SCAN+rVV10 converged them, and any other method is a single point on those. This sort of step missed our check against measurements. Against 4 measured apparent activation energies, of silanes with silica's OH and of water with Al–CH₃, with zero-point terms added, r²SCAN+rVV10 was off by 0.27 eV on average (31% of their mean size), and too low in 2. On the same structures the error was 0.26 eV (30%) in HSE06-D3(BJ), 0.28 eV (33%) in rev-vdW-DF2, 0.48 eV (56%) in RPBE. Of 5 differences over 0.3 eV between those cases, r²SCAN+rVV10 had the right sign in 3, and was off by 0.45 eV (55%) on average. One reference was measured in supercritical CO₂, and one is our slope through two measured rates. No barrier of a metal precursor, or on a nitride, was checked. As a rough test of energies, one molecule's ligand exchanges in r²SCAN+rVV10 released this share of a whole cycle's measured heat, which includes the film's condensation: 72% for Al₂O₃. RPBE has no dispersion term, so can put a state that dispersion binds, as it does a large adsorbed molecule, far too high. The methods' agreement is therefore also counted without it. A value “on a cluster” is a hybrid's on the slab, corrected to the named method on a cluster that is cut from it, and so isn't independent of that hybrid's."], "members": [{"member": "Cl", "note": "In RPBE another of its products lies lower. It lies at whichever site of one amorphous patch its own search chose, so a difference from another member can be that of their sites.", "r²SCAN+rVV10": -0.31, "HSE06-D3(BJ)": -0.2, "rev-vdW-DF2": -0.26, "RPBE": -0.13, "ωB97M-V": -0.27}, {"member": "NMe₂", "note": "Its own record lists a doubt. It lies at whichever site of one amorphous patch its own search chose, so a difference from another member can be that of their sites.", "r²SCAN+rVV10": -0.3, "CCSD(T) on a cluster": -0.25, "HSE06-D3(BJ)": -0.21, "rev-vdW-DF2": -0.23, "RPBE": -0.71, "ωB97M-V": -0.26}], "agreement": {"margin": 0.03, "all methods but RPBE and CCSD(T) on a cluster": {"on_each_member's_sign": {"agree": 2, "disagree": 0}, "on_each_pair's_order": {"agree": 0, "disagree": 0, "too_close_to_tell": 1}}, "all methods": {"on_each_member's_sign": {"agree": 2, "disagree": 0}, "on_each_pair's_order": {"agree": 0, "disagree": 0, "too_close_to_tell": 1}}, "HSE06-D3(BJ) against r²SCAN+rVV10": {"on_each_member's_sign": {"agree": 2, "disagree": 0}, "on_each_pair's_order": {"agree": 0, "disagree": 0, "too_close_to_tell": 1}, "mean_difference": 0.1, "mean_absolute_difference_as_percent_of_the_mean_size": 32.8, "mean_absolute_difference_in_changes_between_members_as_percent_of_their_mean_size": null}, "rev-vdW-DF2 against r²SCAN+rVV10": {"on_each_member's_sign": {"agree": 2, "disagree": 0}, "on_each_pair's_order": {"agree": 0, "disagree": 0, "too_close_to_tell": 1}, "mean_difference": 0.06, "mean_absolute_difference_as_percent_of_the_mean_size": 19.7, "mean_absolute_difference_in_changes_between_members_as_percent_of_their_mean_size": null}, "ωB97M-V against r²SCAN+rVV10": {"on_each_member's_sign": {"agree": 2, "disagree": 0}, "on_each_pair's_order": {"agree": 0, "disagree": 0, "too_close_to_tell": 1}, "mean_difference": 0.04, "mean_absolute_difference_as_percent_of_the_mean_size": 13.1, "mean_absolute_difference_in_changes_between_members_as_percent_of_their_mean_size": null}, "RPBE against r²SCAN+rVV10": {"on_each_member's_sign": {"agree": 2, "disagree": 0}, "on_each_pair's_order": {"agree": 0, "disagree": 0, "too_close_to_tell": 1}, "mean_difference": -0.115, "mean_absolute_difference_as_percent_of_the_mean_size": 96.7, "mean_absolute_difference_in_changes_between_members_as_percent_of_their_mean_size": null}}}]}